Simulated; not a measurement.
{"formula": "Ta2O5", "space_group": "C2/c", "property": "point defect", "of": {"defect": "interstitial Mn"}, "method": {"name": "HSE06 supercell at one k-point, with the atoms relaxed from where r²SCAN left them after a search in PBEsol, and corrected for its size", "program": "VASP 6.6.1, with our DFT code for the band gap and the permittivities, and pydefect 0.10.1 for the correction", "known_error": "Twelve levels of V to Ni in five semiconductors, none an oxide or halide, lay 0.2 eV too near the valence band on average and up to 0.75; those tests had no relaxation in the hybrid. This method failed a later check on impurities of many sorts, though it would have passed without the cases in Ge. It missed 11 of 52 measured levels, and we allowed at most a fifth. With each missed one put at a band edge, it was off by 17% of the gap on average, and a guess of mid-gap by 24%. That leaves out 54 more, which it hadn't settled or hadn't been run for. Of the 33 in hosts other than Ge it missed 2, and was off by 9%, against that guess's 24%."}, "notes": ["Charges from +7 to +1 were calculated, in a supercell of 70 atoms whose images lie 9.7 Å apart. There, at one mean-value k-point, away from Γ, VASP relaxed 61 defect structures with PBEsol, and then, with r²SCAN, the best at each charge that the defect held. A relaxation stops, often at its first step in the second functional, once it is predicted to gain under 4 meV more in the first or 8 meV in the second, and that gain is counted. One that runs out of steps may have up to 50 meV left. The size correction (after Kumagai and Oba) uses a static permittivity of 20 to 47 by axis.", "Only its likeliest places were calculated, so a lower one may have been missed. Only the nearest neighbours are listed, so longer bonds may be left out.", "In such a compound of Ta, HSE06's gap may be too wide as well as too narrow, and the levels' depths err with it.", "The remaining notes are on the crystal's structure and ground state.", "In a wide-gap oxide of Ti, V, Nb, Ta, Mo or W, the gap in r²SCAN is typically 0 to 15% below the measured edge of absorption, by our tests."], "caution": "Some of these results are doubtful; see the notes after them.", "structure": {"cell": {"a": 12.82, "b": 4.867, "c": 5.534, "beta": 103.83}, "sites": [["Ta", "8f", 0.1403, 0.2463, 0.2653], ["O", "4e", 0, 0.1032, 0.25], ["O", "8f", 0.1103, 0.4452, 0.975], ["O", "8f", 0.2049, 0.0707, 0.6276]], "relaxed_in": "r²SCAN", "starting_structure": "a calculated one from the Open Quantum Materials Database"}, "values": {"host_band_gap_eV": 4.7}, "ground_state": {"method": "r²SCAN", "program": "our DFT code", "energy_above_hull_meV_per_atom": 0, "magnetic_order": "none"}, "notes_on_the_results": {"notes": ["VASP then relaxed the perfect cell and nine of the defect's structures in HSE06, on the same lattice. The perfect cell's atoms moved by up to 0.04 Å, which gained 0.08 eV, and the defect's structures were given the same moves beforehand. The valence-band top is the perfect cell's highest level, moved by r²SCAN's step from its k-point to the true top. The gap of 4.70 eV is HSE06's by our DFT code on r²SCAN's structure, plus the 0.01 eV by which relaxing widened it at the cell's k-point. These values leave out spin–orbit coupling, which narrows the ground state's gap by 0.04 eV.", "The study in r²SCAN has these doubts. At a charge of +5, but for the move of the valence-band top to HSE06's, holes are bound hardly more deeply than in the perfect crystal, if at all, and may lie on the host. So that charge isn't counted. Whether a charge more positive than +4 is stable isn't known, since that turns on an energy that this method can't give. Whether a charge more negative than +1 is stable isn't known, since that turns on an energy that this method can't give. The hybrid started only from its structures, so a level beside a charge of +5 isn't settled here either.", "With r²SCAN, VASP also ran the states that are stable or nearly so in a larger supercell, of 168 atoms whose images lie 12.8 Å apart, but at a charge of +5, a carrier that was held in the first cell didn't stay localised there. So they all keep the first cell's energies, of which that state's is less sure than usual.", "As the Fermi level rises through the gap, the defect's charge seems to go from +7 to +4, then +3, then +2, then +1, then 0. (+7/+4) isn't settled, and came out 0.15 eV above the valence-band top and 4.55 eV below the conduction-band bottom. It takes more than one electron at once (negative U), and there the charge +6 lies 0.47 eV higher and +5 lies 0.15 eV higher. (+4/+3) lies 1.82 eV above the valence-band top and 2.89 eV below the conduction-band bottom. (+3/+2) lies 2.38 eV above the valence-band top and 2.33 eV below the conduction-band bottom. (+2/+1) isn't settled: at a charge of +1, a further electron may well be held like the one before it, but this method can't show by how much. (+1/0) isn't settled: at a charge of +1, a further electron may well be held like the one before it, but this method can't show by how much. It isn't known whether the defect can turn negative.", "Counting from the valence-band top, the study from r²SCAN's energies, in HSE06's gap of 4.69 eV on r²SCAN's structure, has (+6/+5) at 0.15 eV; (+5/+4) at 0.18 eV; (+4/+3) at 2.36 eV; (+3/+2) at 2.69 eV; (+2/+1) not settled; (+1/0) not settled. That study's energy at a charge of 0 isn't plain r²SCAN's, whose self-interaction tends to spread a carrier. The trapped electron's energy is taken from its orbital, as calculated in the same structure without that carrier. Not all of that study's levels are settled.", "At a charge of +3, with four unpaired electrons and 95% of the atoms' spin on one Mn, it has 5 O at 1.89 to 2.06 Å. At a charge of +2, with five unpaired electrons and 94% of the atoms' spin on one Mn, it has 5 O at 2.00 to 2.28 Å. At a charge of +4, with three unpaired electrons and 95% of the atoms' spin on one Mn, it has 6 O at 1.84 to 1.98 Å. At a charge of +7, with four unpaired electrons and 51% of the atoms' spin on one Mn, it has 6 O at 1.84 to 1.92 Å.", "The defect's own relaxation in HSE06 gained 1.52 eV at +7, 0.40 eV at +6, 0.27 eV at +5, 0.03 eV at +4, 0.02 eV at +3, 0.01 eV at +2, 0.04 eV at +1 and 0.02 eV at 0. With self-interaction taken out, the study in r²SCAN traps an electron 0.33 eV from the conduction-band bottom, at a charge of 0. Methods can differ by half an eV or more on such a carrier, even on one structure.", "At a charge of +2 the defect can capture a hole from the valence-band top, which frees 2.38 eV. The atoms then move, by 2.9 amu^½ Å in mass-weighted distance, and give 1.64 eV to phonons, so the emission peaks at 0.73 eV. Of that relaxation, 0.41 eV is the correction for the cell's size, mostly for the ions' polarisation beyond it. The motion and its forces are only those within the cell. By the forces that set off that motion, the phonons' mean energy is 58 meV, and so the Huang–Rhys factor is 28. That makes the band 0.73 eV wide at half its height in the cold, and 0.81 eV at 300 K. The two states' parabolas cross 0.08 eV up, which is the classical barrier to capture without light. Any error in HSE06's gap passes into these energies. Stiff modes rule the phonons' mean energy, so the Huang–Rhys factor is a lower bound. This isn't the light of a transition within Mn's own d or f shells, which wasn't calculated. By these energies so much of what the capture frees goes to phonons that it would hardly give light, so its peak and width are only for information. In our one test, HSE06 put the emission of C in GaN 0.6 eV too low.", "Where Mn has a partly filled d or f shell, its levels are less sure, since its starting structures and spins come from semilocal functionals, and a hybrid too can misplace such a shell. That near the valence-band top, and at so high a charge, (+7/+4) may not lie in the gap at all, given the error of the correction for the cell's size. At a charge of +7 the correction for the cell's size is 3.4 eV. It takes the charge as a point, and hasn't been tested here at so high a charge, so what rests on that state is less sure than usual.", "These further numbers aren't settled. By HSE06's own states, at +7, +6, +5, +4, +3, +2, +1 and 0, the metastable (+1/0) lies 0.18 eV below the conduction-band bottom, and (+2/+1) lies 1.00 eV inside the conduction band. The energy of so spread an electron depends on the cell. At its one k-point, the perfect crystal's lowest empty level lies 0.10 eV above the conduction-band bottom, and the electron gains up to 0.16 eV by exchange with itself.", "No starting structure put a second electron into the first one's distortion, so a state with two may lie lower than any here, which would deepen its level or add one.", "This defect has no settled list of stable charges in HSE06, so the functionals aren't compared on those, or on whether it has donor or acceptor levels. Of the levels that can be compared, (+4/+3) differs most: r²SCAN and HSE06 put it 50% and 39% of the way up their gaps, and differ by 11% of the gap. Levels that aren't settled in r²SCAN or HSE06 are left out of this comparison, and the functionals may differ more on those. These results aren't independent: the hybrid starts from r²SCAN's structures and spins and tries no other charge, and r²SCAN takes HSE06's band edges. The defect wasn't calculated in DD-RSH-CAM.", "Across a series of dopants between the atoms in this crystal, r²SCAN, HSE06 and DD-RSH-CAM mostly agree on the trend of the levels that all three give as values. Among 7 dopants, 13 pairs of those levels have the same charges and lie at least 5% of the gap apart in some functional, and all three put 11 of these pairs in the same order. That leaves out any level that one of them doesn't settle, on which they may agree less. On whether a dopant can turn positive, negative, both or neither anywhere in the gap, they agree for 6 of the 6 whose stable charges all three give."]}, "run_times": {"this_property": ["Our DFT code, r²SCAN single point (14 atoms, 60 k-points): 4 s on 4 vCPUs (AMD EPYC).", "Our DFT code, HSE06 single point with band energies (14 atoms, 36 k-points, bands at 7 k-points): 61 s on 16 vCPUs (AMD EPYC).", "Our DFT code, r²SCAN single point with band energies (14 atoms, 120 k-points, bands at 4 k-points): 8 s on 4 vCPUs (AMD EPYC).", "Our DFT code, r²SCAN DFPT Γ-point phonons, permittivity and Born charges with their ground state (14 atoms, 60 k-points, further k-points of its own for the field's response): 23 s on 16 vCPUs (AMD EPYC).", "pydefect, finite-size charge corrections, 92 runs: 1 to 7 s each on 4 vCPUs, summing to 3.6 min.", "Its runs, timed or not, include those on the perfect crystal, and the semilocal search for the defect's structures."]}}